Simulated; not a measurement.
{"formula": "Tl3NpPu2Se6", "space_group": "C2/m", "property": "a calculation that gave no result", "of": {"calculation": "an absorption spectrum", "settings": {"gap": "HSE06", "wavelength": 589, "thickness": 500}}, "method": {"name": "an absorption spectrum, for the crystal as relaxed in r²SCAN+rVV10", "program": "dft"}, "notes": ["The remaining notes are on the crystal's structure and ground state.", "A partly filled 5f shell has several states in r²SCAN, and a calculation can end in one that is up to 0.1 eV per atom above the lowest, with another gap and another ranking of the magnetic orders.", "The ground state's moments on neptunium and plutonium are the spins alone, without the orbital moments that spin–orbit coupling brings. The real moments on neptunium and plutonium, and their order, may be quite different, or they may vanish.", "The ground state leaves out spin–orbit coupling, which may narrow its gap.", "With moments on an open 5f shell, the gap in r²SCAN+rVV10 was typically one to two thirds of HSE06's in our tests, both without spin–orbit coupling, which may narrow them.", "r²SCAN+rVV10 can choose the wrong magnetic order, or give one to a crystal that really has none."], "caution": "The crystal's structure or ground state is in some doubt; see the notes after the results.", "structure": {"cell": {"a": 7.361, "b": 12.861, "c": 7.994, "beta": 108.11}, "sites": [["Tl", "2a", 0, 0, 0], ["Tl", "4g", 0, 0.3333, 0], ["Np", "2d", 0, 0.5, 0.5], ["Pu", "4h", 0, 0.1668, 0.5], ["Se", "4i", 0.2342, 0, 0.7085], ["Se", "8j", 0.2371, 0.3328, 0.7091]], "relaxed_in": "r²SCAN+rVV10", "starting_structure": "a calculated one from the Alexandria database"}, "notes_on_the_results": {"notes": ["The electrons settled in another state when the spectrum was calculated.", "The remaining notes are on the crystal's structure and ground state.", "The magnetic order is undecided, since the lowest states are too close to rank with confidence."]}, "run_times": {"this_calculation": ["r²SCAN+rVV10 single point with independent-particle optics (24 atoms, 54 k-points, 1 k-point for the optics, 110 empty bands, spin-polarised): 21 min on 16 vCPUs (AMD EPYC)."], "relaxation_and_ground_state": ["The learned potential PET-OMat, first guess at the structure, which DFT may not use (12 atoms): 9 s on 4 vCPUs (AMD EPYC).", "r²SCAN+rVV10 single point, 6 runs (12 atoms, spin-polarised): from 68 s (36 k-points, light settings) to 14 min (30 k-points) on 4 vCPUs, summing to 27 min.", "r²SCAN+rVV10 single point, 9 runs (spin-polarised): from 2.4 min to 8.1 min (both of those: 24 atoms, 20 k-points, light settings) on 16 vCPUs, summing to 45 min.", "r²SCAN+rVV10 relaxation, with its SCF unconverged, 5 runs (spin-polarised): from 2.4 min (12 atoms, 108 k-points) to 6.7 min (24 atoms, 30 k-points) on 16 vCPUs, summing to 20 min.", "r²SCAN+rVV10 relaxation, 2 runs (12 atoms, spin-polarised): 14 min (108 k-points, 4 steps) and 20 min (4×4×4 k-mesh, 8 steps) on 16 vCPUs (AMD EPYC).", "r²SCAN+rVV10 relaxation, 3 runs (spin-polarised): from 21 min (24 atoms, 30 k-points, 6 steps) to 60 min (24 atoms, 54 k-points, 6 steps) on 32 vCPUs (Intel Xeon), summing to 1.7 h.", "r²SCAN+rVV10 single point, with its SCF unconverged, 3 runs (24 atoms, 18 k-points, spin-polarised, light settings): 1.8 to 2.3 min each on 16 vCPUs (AMD EPYC), summing to 6.2 min.", "r²SCAN+rVV10 single point with band energies, 5 runs (24 atoms, spin-polarised): from 9.6 min (54 k-points, bands at 75 k-points) to 18 min (54 k-points, bands at 5 k-points) on 16 vCPUs, summing to 62 min.", "r²SCAN+rVV10 single point with band energies (24 atoms, 54 k-points, bands at 75 k-points, spin-polarised): 6.2 min on 32 vCPUs (AMD EPYC).", "HSE06 single point with band energies, 2 runs (24 atoms, 12 k-points, bands at 5 k-points, spin-polarised): 13 to 26 min each on 32 vCPUs.", "PBEsol+U single point, 2 runs (24 atoms, 4 k-points, spin-polarised): 35 to 91 s each on 4 vCPUs (Intel Xeon).", "PBEsol+U search for the lowest filling of the orbitals (24 atoms, 4 k-points, spin-polarised, light settings): 9.4 min on 4 vCPUs (Intel Xeon).", "r²SCAN+rVV10+SOC single point with band energies (24 atoms, 24 k-points, bands at 9 k-points): 48 min on 16 vCPUs (Intel Xeon).", "Together these used 140 vCPU-hours."]}}